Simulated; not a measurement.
{"formula": "HfFe4Al8", "space_group": "I4/mmm", "property": "shifts of the vibrations at Γ with pressure", "method": {"name": "harmonic modes at Γ, from force constants by displacements in r²SCAN, in cells with 2% less and more volume, with the shape and atoms relaxed, in the same magnetic order", "program": "The DFT code, with our own scripts for the modes and their slopes", "known_error": "In our only test on a metal, Sb, the slope was nearly twice the measured one, while in 14 insulators without moments, half of 62 measured slopes, all under 10 cm⁻¹ per GPa, were met within 0.4."}, "notes": ["A Grüneisen parameter is −d ln ν/d ln V, and a slope is that times the frequency over the bulk modulus, both at zero pressure and 0 K.", "In our tests, two codes' Grüneisen parameters differed by up to 0.15 for lines above 170 cm⁻¹, and mostly by up to 0.4 for those from 90 to 150, and none under 90 was compared. For a line near 90 cm⁻¹ that pressure softens fast, they were −5.9 and −4.4.", "In our tests on 20 non-magnetic metals in r²SCAN, 1.5 times the k-points along each axis changed the highest line's Grüneisen parameter by 3% or less in 18, and by 10 and 14% in the other two.", "The k-points can move a metal's low modes far: in our tests a denser mesh raised one by half in one metal, and made a large imaginary one real in another.", "The values leave out spin–orbit coupling.", "The remaining notes are on the crystal's structure and ground state.", "r²SCAN can give a metal moments that are too large, or that the real one lacks, and can choose the wrong order."], "caution": "Some of these results are doubtful; see the notes after them.", "structure": {"cell": {"a": 8.576, "c": 4.941}, "sites": [["Hf", "2a", 0, 0, 0], ["Fe", "8f", 0.25, 0.25, 0.25], ["Al", "8i", 0.3382, 0, 0], ["Al", "8j", 0.2847, 0.5, 0]], "relaxed_in": "r²SCAN", "starting_structure": "a calculated one from the Materials Project"}, "values": {"highest_mode_slope_cm-1_per_GPa": 5.0, "highest_mode_gruneisen_parameter": 1.52, "least_gruneisen_parameter_of_modes_from_50_cm-1": 0.82, "modes": [{"frequency_cm-1": 106, "symmetry": "Eu", "allowed_in": "infrared", "gruneisen_parameter": 1.7, "slope_cm-1_per_GPa": 1.4, "kinetic_energy_and_motion": "Hf 62%, Fe 26%"}, {"frequency_cm-1": 115, "symmetry": "A2u", "allowed_in": "infrared", "gruneisen_parameter": 2.1, "slope_cm-1_per_GPa": 1.8, "kinetic_energy_and_motion": "Hf 69%, Fe 20%"}, {"frequency_cm-1": 155, "symmetry": "B1u", "allowed_in": "neither Raman nor infrared", "gruneisen_parameter": 1.4, "slope_cm-1_per_GPa": 1.6, "kinetic_energy_and_motion": "Fe 100%"}, {"frequency_cm-1": 179, "symmetry": "B1g", "allowed_in": "Raman", "gruneisen_parameter": 1.52, "slope_cm-1_per_GPa": 2.1, "kinetic_energy_and_motion": "Al 100%"}, {"frequency_cm-1": 185, "symmetry": "Eg", "allowed_in": "Raman", "gruneisen_parameter": 1.56, "slope_cm-1_per_GPa": 2.2, "kinetic_energy_and_motion": "Al 100%"}, {"frequency_cm-1": 193, "symmetry": "B2u", "allowed_in": "neither Raman nor infrared", "gruneisen_parameter": 1.57, "slope_cm-1_per_GPa": 2.3, "kinetic_energy_and_motion": "Al 100%"}, {"frequency_cm-1": 215, "symmetry": "A2u", "allowed_in": "infrared", "gruneisen_parameter": 1.34, "slope_cm-1_per_GPa": 2.2, "kinetic_energy_and_motion": "Fe 61%, Al 37%"}, {"frequency_cm-1": 216, "symmetry": "Eu", "allowed_in": "infrared", "gruneisen_parameter": 1.29, "slope_cm-1_per_GPa": 2.1, "kinetic_energy_and_motion": "Fe 83%"}, {"frequency_cm-1": 222, "symmetry": "A1u", "allowed_in": "neither Raman nor infrared", "gruneisen_parameter": 1.71, "slope_cm-1_per_GPa": 2.9, "kinetic_energy_and_motion": "Fe 100%"}, {"frequency_cm-1": 246, "symmetry": "B1u", "allowed_in": "neither Raman nor infrared", "gruneisen_parameter": 1.73, "slope_cm-1_per_GPa": 3.2, "kinetic_energy_and_motion": "Fe 100%"}, {"frequency_cm-1": 249, "symmetry": "B2u", "allowed_in": "neither Raman nor infrared", "gruneisen_parameter": 0.82, "slope_cm-1_per_GPa": 1.6, "kinetic_energy_and_motion": "Fe 94%"}, {"frequency_cm-1": 249, "symmetry": "Eu", "allowed_in": "infrared", "gruneisen_parameter": 1.24, "slope_cm-1_per_GPa": 2.4, "kinetic_energy_and_motion": "Fe 55%, Al 43%"}, {"frequency_cm-1": 269, "symmetry": "Eu", "allowed_in": "infrared", "gruneisen_parameter": 1.38, "slope_cm-1_per_GPa": 2.8, "kinetic_energy_and_motion": "Al 73%, Fe 26%"}, {"frequency_cm-1": 276, "symmetry": "B2g", "allowed_in": "Raman", "gruneisen_parameter": 1.86, "slope_cm-1_per_GPa": 3.9, "kinetic_energy_and_motion": "Al 100%"}, {"frequency_cm-1": 277, "symmetry": "A2u", "allowed_in": "infrared", "gruneisen_parameter": 1.29, "slope_cm-1_per_GPa": 2.7, "kinetic_energy_and_motion": "Fe 70%, Al 29%"}, {"frequency_cm-1": 281, "symmetry": "Eu", "allowed_in": "infrared", "gruneisen_parameter": 1.38, "slope_cm-1_per_GPa": 3.0, "kinetic_energy_and_motion": "Al 66%, Fe 31%"}, {"frequency_cm-1": 283, "symmetry": "A2g", "allowed_in": "neither Raman nor infrared", "gruneisen_parameter": 1.58, "slope_cm-1_per_GPa": 3.4, "kinetic_energy_and_motion": "Al 100%"}, {"frequency_cm-1": 308, "symmetry": "A1g", "allowed_in": "Raman", "gruneisen_parameter": 2.06, "slope_cm-1_per_GPa": 4.8, "kinetic_energy_and_motion": "Al 100%"}, {"frequency_cm-1": 312, "symmetry": "B1g", "allowed_in": "Raman", "gruneisen_parameter": 1.81, "slope_cm-1_per_GPa": 4.3, "kinetic_energy_and_motion": "Al 100%"}, {"frequency_cm-1": 335, "symmetry": "A2g", "allowed_in": "neither Raman nor infrared", "gruneisen_parameter": 1.51, "slope_cm-1_per_GPa": 3.9, "kinetic_energy_and_motion": "Al 100%"}, {"frequency_cm-1": 338, "symmetry": "A1g", "allowed_in": "Raman", "gruneisen_parameter": 1.81, "slope_cm-1_per_GPa": 4.7, "kinetic_energy_and_motion": "Al 100%"}, {"frequency_cm-1": 344, "symmetry": "Eu", "allowed_in": "infrared", "gruneisen_parameter": 1.76, "slope_cm-1_per_GPa": 4.6, "kinetic_energy_and_motion": "Al 73%, Fe 27%"}, {"frequency_cm-1": 355, "symmetry": "Eg", "allowed_in": "Raman", "gruneisen_parameter": 1.34, "slope_cm-1_per_GPa": 3.6, "kinetic_energy_and_motion": "Al 100%"}, {"frequency_cm-1": 364, "symmetry": "B2u", "allowed_in": "neither Raman nor infrared", "gruneisen_parameter": 1.44, "slope_cm-1_per_GPa": 4.0, "kinetic_energy_and_motion": "Al 95%"}, {"frequency_cm-1": 367, "symmetry": "A2u", "allowed_in": "infrared", "gruneisen_parameter": 1.4, "slope_cm-1_per_GPa": 3.9, "kinetic_energy_and_motion": "Al 87%"}, {"frequency_cm-1": 419, "symmetry": "B2g", "allowed_in": "Raman", "gruneisen_parameter": 1.64, "slope_cm-1_per_GPa": 5.2, "kinetic_energy_and_motion": "Al 100%"}, {"frequency_cm-1": 427, "symmetry": "Eu", "allowed_in": "infrared", "gruneisen_parameter": 1.52, "slope_cm-1_per_GPa": 5.0, "kinetic_energy_and_motion": "Al 85%, Fe 15%"}], "bulk_modulus_GPa": 131, "percent_change_of_axes_for_1_percent_of_volume": {"a": 0.34, "c": 0.32}}, "ground_state": {"method": "r²SCAN", "program": "dft", "energy_above_hull_meV_per_atom": 0, "magnetic_order": "ferromagnetic"}, "notes_on_the_results": {"notes": ["If it's really a metal, free electrons largely hide the infrared lines.", "A separate calculation of its harmonic spectrum, by frozen waves, found no imaginary mode at its own wavevectors."]}, "run_times": {"this_property": ["r²SCAN relaxation in a fixed cell, 5 runs (13 atoms, 500 k-points, spin-polarised): from 18 s to 24 s (both of those: 3 steps) on 16 vCPUs (AMD EPYC), summing to 1.7 min.", "r²SCAN finite-difference Γ-point phonons with their ground state, 3 runs (13 atoms, 500 k-points, spin-polarised): 6.2 to 7.3 min each on 16 vCPUs (AMD EPYC), summing to 20 min.", "Together these used 5.7 vCPU-hours."]}}